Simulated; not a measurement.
{"material": "amorphous Al₂O₃", "defect": "S in place of O", "method": "These results are calculated by density functional theory, in the hybrid HSE06 unless a key names another functional. The film is modelled by 6 periodic cells, with no surface, which were chosen from 8 for a low energy and a wide gap. First the learned potential PET-MAD-S 1.6 quenched them from the melt at about 60 K/ps, with springs to keep hot anions from pairing. r²SCAN then aged each by keeping whichever of over 100 local disturbances lowered it, and r²SCAN+rVV10 relaxed it to zero stress. Plain r²SCAN then relaxed its atoms once more. Each site is a random O atom of a cell. The film only relaxes about the defect, and isn't melted or annealed with it, so an impurity that was there during growth may be bonded otherwise. Our plane-wave PAW DFT code relaxed each charge at fixed volume and spin, first in r²SCAN (500 eV) from distorted starts and from the neighbouring charges' structures, and then in HSE06 (450 eV) from the best of those, at the k-point (¼, ¼, ¼), with Γ too for the band edges. Spin–orbit coupling and zero-point motion are left out. Charged cells have Kumagai and Oba's correction, and vertical levels that of Gake et al., both in our own code, with the film's dielectric constants from perturbation theory in r²SCAN, at Γ in one to three of its cells.", "known_error": "In our tests, mostly on vacancies, H and main-group guests in oxides and nitrides, a site's thermodynamic level in HSE06 moved by 0.05 eV in VASP at the same structures (root mean square), by 0.2 in a cell four times as large, and by 0.2 with 60% more starts, which moved a mean of six sites by 0.1. Most hardly moved, and a few by 1 eV or more. Those starts moved HSE06's vertical levels by 0.4 eV, and formation energies in both HSE06 and r²SCAN by 0.2, apart from two sites in Si₃N₄. Where we compared them, HSE06's gaps of such cells lay from about 1.5 eV under measured ones (SiO₂ and AlN) to about 1 over (Nb₂O₅), so whether a level near an edge is in a real film's gap isn't settled.", "check_against_measurements": "In HSE06, eleven vertical levels in amorphous oxides were 0.9 eV from measured absorption, photoemission and detrapping energies (root mean square), which misses our bar of 0.6, though an absorption also has the attraction that these leave out. The error in a change was 1.2 eV, against 2.1 for predicting none. HSE06's thermodynamic levels in two silicate glasses failed against redox potentials in melts: under 80% of pairs were in order, and changes were worse than predicting none. A melt compensates each charge and these cells don't, and the errors follow the defect's charge, by about 1 eV for each unit.", "definitions": "A level is the Fermi level at which two relaxed charges are equal in energy, whatever barrier lies between them. A vertical level keeps the atoms of its first charge, and has no attraction between electron and hole. Each method's edges are its own highest filled and lowest empty levels of the same cell with nothing added. They can be tail states, and they and the film's own traps can lie on the miscoordinated atoms that a fast quench leaves. U is the level at which a charge gains an electron less that at which it loses one. It is given only at sites where every carrier is on or beside the defect, so its mean needn't be the difference of the mean levels. A carrier counts as spread if under about half of it lies in a sphere of 15 atoms' volume. So small a cell can't hold a shallow, hydrogen-like state. A state with no unpaired electron is spin-restricted. Each method has its own state of each charge, which is the lowest that it found, except that one with a spread carrier has to be 0.7 eV lower to count, and one with a carrier trapped elsewhere 0.5 eV. Charges that weren't tried can be lower, as the film itself can trap further carriers. A bond is any contact within 0.45 Å of the covalent radii's sum that no third atom bridges at over 80°. Formation energies have the Fermi level at the method's own valence edge, and exchange atoms with orthorhombic S₈ and O₂ molecules. They leave out what the glass itself gained, where undoing the defect shows a gain. An atom's spin or share is that in its Voronoi cell.", "charges_tried": ["+2", "+1", "0", "−1"], "site": "2 of 6", "place_angstrom": [10.71, 7.76, 10.08], "bonds_of_the_O_that_was_there_in_r2scan": "Al at 1.81, Al at 1.83, Al at 2.02, Al at 2.12 Å", "the_host_cells_atoms_by_number_of_bonds_in_r2scan": {"Al": {"4": 15, "5": 23, "6": 6}, "O": {"3": 53, "4": 13}}, "structure_before_relaxing_made_from_the_r2scan_host": {"lattice_angstrom": [[10.613, 0.201, -0.081], [0.205, 10.437, 0.081], [-0.082, 0.079, 10.507]], "positions_angstrom": {"Al1": [0.09, 1.56, 0.84], "Al2": [10.36, 4.73, 2.03], "Al3": [6.08, 9.12, 5.41], "Al4": [9.08, 7.19, 0.72], "Al5": [10.92, 10.19, 6.19], "Al6": [1.1, 4.56, 4.69], "Al7": [6.62, 8.23, 0.24], "Al8": [9.06, 8.56, 5.36], "Al9": [1.17, 6.33, 0.69], "Al10": [4.14, 3.89, 6.07], "Al11": [7.08, 5.2, 1.77], "Al12": [8.58, 2.74, 2.85], "Al13": [2.58, 0.48, 10.49], "Al14": [9.51, 4.34, 10.03], "Al15": [2.22, 7.5, 3.26], "Al16": [2.23, 0.08, 2.8], "Al17": [2.49, 2.92, 2.47], "Al18": [5.13, 1.25, 6.06], "Al19": [7.21, 7.86, 8.08], "Al20": [0.53, 5.56, 7.91], "Al21": [8.42, 10.6, 7.16], "Al22": [1.73, 3.21, 9.79], "Al23": [7.7, 0.56, 4.2], "Al24": [4.94, 3.39, 0.65], "Al25": [4.23, 6.46, 1.15], "Al26": [4.42, 6.78, 4.52], "Al27": [8.57, 10.39, 1.24], "Al28": [3.4, 0.84, 7.99], "Al29": [3.11, 9.39, 5.75], "Al30": [7.22, 7.48, 3.51], "Al31": [3.38, 5.25, 9.05], "Al32": [4.31, 8.61, 8.99], "Al33": [5.32, 0.55, 1.58], "Al34": [9.28, 2.84, 5.79], "Al35": [1.35, 7.0, 5.89], "Al36": [0.6, 8.96, 0.97], "Al37": [8.89, 1.88, 8.99], "Al38": [0.77, 8.59, 8.83], "Al39": [8.07, 4.79, 7.88], "Al40": [5.87, 0.5, 9.29], "Al41": [1.98, 2.05, 5.36], "Al42": [5.67, 2.74, 3.42], "Al43": [5.21, 6.2, 7.2], "Al44": [8.29, 5.3, 4.63], "O45": [8.32, 8.74, 7.01], "O46": [2.55, 9.13, 3.89], "O47": [5.61, 7.96, 4.1], "O48": [4.9, 7.86, 0.37], "O49": [7.68, 9.16, 4.2], "O50": [2.32, 1.61, 3.64], "O51": [1.3, 4.11, 2.92], "O52": [4.42, 4.56, 7.69], "O53": [2.65, 3.84, 5.13], "O54": [8.09, 3.51, 9.12], "O55": [4.93, 5.49, 5.53], "O56": [3.56, 0.18, 1.6], "O57": [6.92, 5.65, 3.52], "O58": [7.93, 7.68, 9.81], "O59": [6.89, 6.04, 7.9], "O60": [4.64, 10.19, 5.4], "O61": [0.76, 0.08, 1.77], "O62": [8.58, 7.0, 4.72], "O63": [9.1, 1.82, 7.19], "O64": [3.36, 1.94, 6.51], "O65": [9.35, 4.43, 3.54], "O66": [6.83, 9.94, 0.89], "O67": [7.57, 0.63, 8.7], "O68": [8.4, 4.39, 6.17], "O69": [5.33, 2.82, 5.15], "O70": [6.1, 9.01, 8.99], "O71": [4.14, 6.87, 8.51], "O72": [3.13, 7.54, 5.64], "O73": [3.75, 6.57, 2.88], "O74": [10.49, 2.8, 9.6], "O75": [10.85, 8.54, 5.49], "O76": [1.85, 2.16, 0.93], "O77": [9.48, 8.92, 1.32], "O78": [8.15, 2.31, 4.53], "O79": [1.4, 6.33, 4.22], "O80": [1.78, 4.55, 8.55], "O81": [2.77, 6.14, 10.64], "O82": [0.5, 5.4, 6.19], "O83": [0.35, 2.83, 5.37], "O84": [1.73, 7.82, 1.67], "O85": [5.88, 7.9, 6.69], "O86": [1.59, 0.27, 5.76], "O87": [7.36, 7.29, 1.71], "O88": [10.36, 6.49, 1.81], "O89": [0.6, 4.6, 0.35], "O90": [8.48, 0.91, 2.59], "O91": [5.16, 1.19, 7.84], "O92": [9.6, 5.42, 8.55], "O93": [9.32, 0.88, 0.03], "O94": [9.36, 10.47, 5.44], "O95": [4.26, 3.12, 2.33], "O96": [1.21, 7.22, 7.77], "O97": [6.96, 3.41, 2.33], "O98": [9.81, 3.02, 1.61], "O99": [6.74, 0.37, 5.86], "O100": [2.28, 1.61, 9.1], "O101": [5.49, 5.13, 0.93], "O102": [5.94, 1.0, 3.18], "O103": [5.6, 1.76, 0.26], "O104": [8.56, 5.19, 0.74], "O105": [3.3, 9.5, 7.62], "O106": [3.5, 3.78, 10.14], "O107": [4.25, 10.33, 9.73], "O108": [1.6, 9.6, 10.1], "O109": [10.49, 9.99, 7.86], "S110": [10.71, 7.76, 10.08]}}, "gap_in_hse06_ev": 5.55, "gap_in_r2scan_ev": 4.45, "levels": [{"charges": "+2/+1", "above_valence_edge_in_hse06_ev": 2.51, "below_conduction_edge_in_hse06_ev": 3.04, "above_valence_edge_in_r2scan_ev": 1.5}, {"charges": "+1/0", "above_valence_edge_in_hse06_ev": 1.49, "below_conduction_edge_in_hse06_ev": 4.06, "above_valence_edge_in_r2scan_ev": 0.71}, {"charges": "0/−1", "above_valence_edge_in_hse06_ev": 5.36, "below_conduction_edge_in_hse06_ev": 0.19, "above_valence_edge_in_r2scan_ev": 4.47, "notes_on_hse06": ["Here a carrier lies mainly on the film's atoms beyond the defect's first neighbours at charge −1, in a trap that the film has anyway or that the defect made."]}, {"charges": "+2/0", "above_valence_edge_in_hse06_ev": 2.0, "below_conduction_edge_in_hse06_ev": 3.55, "above_valence_edge_in_r2scan_ev": 1.11}], "vertical_levels": [{"from_charge": "+2", "to_charge": "+1", "above_valence_edge_in_hse06_ev": 5.19, "below_conduction_edge_in_hse06_ev": 0.37}, {"from_charge": "+1", "to_charge": "+2", "above_valence_edge_in_hse06_ev": -0.55, "below_conduction_edge_in_hse06_ev": 6.1, "notes_on_hse06": ["Here it lies within the valence band."]}, {"from_charge": "+1", "to_charge": "0", "above_valence_edge_in_hse06_ev": 3.24, "below_conduction_edge_in_hse06_ev": 2.32}, {"from_charge": "0", "to_charge": "+1", "above_valence_edge_in_hse06_ev": -0.05, "below_conduction_edge_in_hse06_ev": 5.6, "notes_on_hse06": ["Here it lies within the valence band."]}], "u_by_charge_in_hse06_ev": {"+1": -1.02}, "states_in_hse06": [{"charge": "+2", "unpaired_electrons": 0, "carriers": "on or beside the defect", "lowest_of_the_charges_tried_at_fermi_levels": "below 2.00 eV", "formation_energy_in_r2scan_ev": 2.12, "correction_included_in_hse06_ev": 1.03, "bonds_of_the_added_S": "O at 1.64, Al at 2.29, Al at 2.41 Å", "new_bonds_between_anions": ["O96–S110 at 1.64 Å"], "unpaired_electrons_tried_in_either_method": [0, 2], "starts": {"HSE06": 1, "r²SCAN": 18}, "largest_force_ev_per_angstrom": 0.018, "relaxed_positions_of_atoms_that_moved_over_0.15_angstrom": {"Al2": [10.5, 4.77, 1.93], "Al4": [9.0, 7.13, 0.82], "Al5": [10.9, 10.75, 5.96], "Al6": [1.13, 4.92, 4.35], "Al7": [6.66, 8.18, 0.38], "Al8": [9.07, 8.7, 5.51], "Al9": [1.29, 6.34, 0.48], "Al11": [7.19, 5.05, 1.82], "Al12": [8.53, 2.43, 2.64], "Al13": [2.62, 0.67, 10.58], "Al15": [2.29, 7.58, 2.97], "Al16": [2.16, 0.22, 3.09], "Al17": [2.61, 3.05, 2.3], "Al20": [0.55, 5.24, 7.67], "Al25": [4.32, 6.25, 1.21], "Al26": [4.26, 6.86, 4.56], "Al28": [3.24, 0.84, 7.91], "Al29": [2.94, 9.4, 5.6], "Al30": [7.26, 7.43, 3.65], "Al32": [4.37, 8.33, 9.42], "Al34": [9.08, 2.76, 5.77], "Al35": [1.24, 7.17, 5.82], "Al36": [0.62, 9.24, 1.19], "Al37": [8.73, 1.95, 9.04], "Al38": [1.08, 9.86, 8.64], "Al41": [1.91, 2.14, 5.26], "Al44": [8.69, 5.4, 4.65], "O45": [8.32, 8.85, 7.14], "O46": [2.83, 9.05, 3.7], "O48": [4.98, 7.73, 0.56], "O49": [7.59, 9.14, 4.34], "O50": [2.41, 1.9, 3.56], "O51": [1.6, 4.42, 2.64], "O53": [2.4, 3.93, 5.18], "O54": [8.0, 3.61, 9.25], "O55": [4.77, 5.53, 5.51], "O57": [7.28, 5.54, 3.54], "O60": [4.54, 10.11, 5.56], "O61": [0.63, 0.19, 2.15], "O62": [8.69, 7.12, 4.82], "O63": [8.5, 2.08, 7.23], "O65": [10.01, 4.76, 3.7], "O66": [6.78, 9.86, 1.02], "O70": [6.05, 8.98, 9.17], "O72": [3.03, 7.61, 5.75], "O75": [10.86, 8.81, 5.7], "O77": [9.57, 8.92, 1.0], "O78": [8.08, 2.39, 4.36], "O79": [1.34, 6.67, 4.07], "O80": [1.85, 4.43, 8.44], "O82": [0.5, 5.5, 5.98], "O83": [0.16, 2.09, 5.73], "O84": [1.77, 7.95, 1.36], "O86": [1.58, 0.25, 5.02], "O87": [7.47, 7.34, 1.83], "O88": [10.51, 6.58, 1.55], "O89": [0.66, 4.59, 0.21], "O90": [8.42, 0.67, 2.63], "O91": [4.99, 1.03, 7.87], "O92": [9.65, 5.28, 8.41], "O93": [9.11, 1.1, 0.19], "O94": [9.21, 10.6, 5.44], "O96": [1.16, 6.93, 7.8], "O97": [7.01, 3.27, 2.19], "O98": [9.95, 3.01, 1.8], "O101": [5.63, 5.05, 0.93], "O103": [5.47, 1.57, 0.19], "O104": [8.7, 5.15, 0.86], "O105": [2.39, 9.9, 7.42], "O107": [3.77, 9.99, 9.61], "O108": [1.15, 10.33, 10.36], "O109": [10.36, 10.7, 7.7], "S110": [11.09, 7.9, 9.0]}}, {"charge": "+1", "unpaired_electrons": 1, "carriers": "on or beside the defect", "formation_energy_in_r2scan_ev": 3.62, "correction_included_in_hse06_ev": 0.25, "bonds_of_the_added_S": "Al at 2.33, Al at 2.44, Al at 2.53, Al at 2.58, Al at 2.60 Å", "atoms_with_most_spin": [{"atom": "S110", "spin": 0.5}, {"atom": "O96", "spin": 0.3, "from_the_added_atom_angstrom": 2.3, "bonds": "Al at 1.91, Al at 1.91, Al at 1.92 Å"}], "other_minima": [{"uncorrected_energy_over_this_in_hse06_ev": 0.24, "unpaired_electrons": 1}], "unpaired_electrons_tried_in_either_method": [1], "starts": {"HSE06": 2, "r²SCAN": 15}, "largest_force_ev_per_angstrom": 0.019, "relaxed_positions_of_atoms_that_moved_over_0.15_angstrom": {"Al4": [8.95, 7.08, 0.83], "Al5": [10.91, 10.69, 6.0], "Al6": [1.08, 4.86, 4.52], "Al8": [9.1, 8.67, 5.47], "Al10": [3.99, 3.87, 6.07], "Al12": [8.46, 2.46, 2.68], "Al13": [2.65, 0.65, 10.5], "Al15": [2.24, 7.58, 3.07], "Al29": [3.11, 9.37, 5.56], "Al34": [9.13, 2.71, 5.78], "Al35": [1.3, 7.2, 5.83], "Al36": [0.64, 9.1, 0.87], "Al38": [1.35, 9.17, 8.43], "Al44": [8.62, 5.36, 4.71], "O46": [2.67, 9.15, 3.73], "O51": [1.55, 4.33, 2.77], "O53": [2.37, 3.83, 5.24], "O55": [4.77, 5.46, 5.5], "O57": [7.27, 5.54, 3.55], "O58": [7.8, 7.52, 9.88], "O62": [8.65, 7.07, 4.86], "O63": [8.74, 1.9, 7.25], "O65": [9.98, 4.68, 3.85], "O75": [10.87, 8.79, 5.48], "O77": [9.53, 8.86, 1.09], "O78": [8.07, 2.35, 4.4], "O79": [1.38, 6.57, 4.14], "O82": [0.54, 5.59, 6.16], "O83": [0.16, 2.0, 5.62], "O84": [1.69, 7.85, 1.48], "O86": [1.76, 0.21, 5.6], "O90": [8.43, 0.7, 2.59], "O92": [9.64, 5.26, 8.43], "O93": [9.25, 0.98, 0.13], "O94": [9.22, 10.55, 5.47], "O96": [1.39, 7.39, 7.73], "O98": [9.89, 2.99, 1.85], "O105": [3.08, 9.51, 7.78], "O108": [1.64, 9.83, 10.11], "O109": [10.73, 10.38, 7.7], "S110": [10.54, 7.71, 9.43]}}, {"charge": "0", "unpaired_electrons": 0, "lowest_of_the_charges_tried_at_fermi_levels": "above 2.00 eV and below 5.36 eV", "formation_energy_in_r2scan_ev": 4.33, "bonds_of_the_added_S": "Al at 2.23, Al at 2.37, Al at 2.40, Al at 2.44, Al at 2.49 Å", "other_minima": [{"uncorrected_energy_over_this_in_hse06_ev": 0.29, "unpaired_electrons": 0}], "unpaired_electrons_tried_in_either_method": [0], "starts": {"HSE06": 2, "r²SCAN": 13}, "largest_force_ev_per_angstrom": 0.02, "relaxed_positions_of_atoms_that_moved_over_0.15_angstrom": {"Al20": [0.57, 5.74, 7.96], "Al32": [4.35, 8.59, 9.13], "Al38": [1.39, 8.91, 8.48], "O58": [7.81, 7.58, 9.87], "O86": [1.58, 0.26, 5.61], "O92": [9.64, 5.26, 8.45], "O96": [1.49, 7.3, 7.59], "O105": [3.08, 9.49, 7.7], "O108": [1.75, 9.65, 10.11], "O109": [10.75, 10.12, 7.75], "S110": [10.56, 7.61, 9.61]}}, {"charge": "−1", "unpaired_electrons": 1, "carriers": "some trapped elsewhere in the film", "lowest_of_the_charges_tried_at_fermi_levels": "above 5.36 eV", "formation_energy_in_r2scan_ev": 8.8, "correction_included_in_hse06_ev": 0.17, "bonds_of_the_added_S": "Al at 2.21, Al at 2.36, Al at 2.45, Al at 2.47, Al at 2.48 Å", "shortest_new_or_shortened_unbridged_contacts_between_the_films_cations": ["Al32–Al38 at 2.86 Å"], "atoms_with_most_spin": [{"atom": "Al32", "spin": 0.4, "from_the_added_atom_angstrom": 4.4, "bonds": "O at 1.83, O at 1.89, O at 1.91, O at 1.93, Al at 2.87 Å"}, {"atom": "Al38", "spin": 0.21, "from_the_added_atom_angstrom": 2.5, "bonds": "O at 1.78, O at 1.90, O at 1.91, O at 1.94, S at 2.45, Al at 2.87 Å"}], "other_minima": [{"uncorrected_energy_over_this_in_hse06_ev": 0.33, "unpaired_electrons": 1}], "unpaired_electrons_tried_in_either_method": [1], "starts": {"HSE06": 4, "r²SCAN": 13}, "largest_force_ev_per_angstrom": 0.011, "relaxed_positions_of_atoms_that_moved_over_0.15_angstrom": {"Al13": [2.63, 0.69, 10.47], "Al20": [0.6, 5.78, 7.96], "Al29": [3.02, 9.47, 5.59], "Al32": [4.21, 8.46, 9.38], "Al38": [1.52, 8.95, 8.52], "O48": [4.93, 7.85, 0.57], "O58": [7.81, 7.58, 9.88], "O71": [4.32, 6.78, 8.65], "O72": [3.13, 7.64, 5.52], "O81": [2.84, 6.05, 10.74], "O86": [1.48, 0.34, 5.42], "O92": [9.67, 5.27, 8.45], "O96": [1.51, 7.32, 7.56], "O100": [2.34, 1.77, 9.04], "O105": [2.91, 9.71, 7.45], "O108": [1.51, 9.98, 10.16], "O109": [10.77, 10.08, 7.76], "S110": [10.59, 7.65, 9.6]}}]}